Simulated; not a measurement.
{"formula": "SnBiSb2", "space_group": "R-3m", "property": "optical response and colour of a metal", "method": {"name": "r²SCAN+rVV10", "program": "dft", "known_error": "In our tests on 21 metals, its reflectance near 633 nm missed the measured one by 4 percentage points in the median, but by 19 to 28 in copper, TiN and AuAl₂, and in an earlier test by 38 in VN."}, "notes": ["The spectrum is that of independent particles, without local fields or spin–orbit coupling. The free electrons' damping isn't calculated, but taken as 0.1 eV. The transitions between bands are smeared by 0.1 eV, and their lifetimes, which would smooth peaks and dips, are left out.", "A reflectance is a flat surface's at normal incidence, and the colour is that of its mirror reflection in daylight. They and ε are means over polarisations. The film is free-standing and has that mean ε, and the sunlight is AM1.5G. The sphere is far smaller than the wavelength, and a value for a range is a mean over photon energy.", "The lowest plasmon is taken as the first energy at which ε₁ rises through zero with an ε₂ under 2, or under 5 if that zero is sharp. The strongest peak of energy loss can lie far higher."], "structure": {"cell": {"a": 4.387, "c": 21.551}, "sites": [["Sn", "3a", 0, 0, 0], ["Bi", "3b", 0, 0, 0.5], ["Sb", "6c", 0, 0, 0.2538]], "relaxed_in": "r²SCAN+rVV10", "starting_structure": "a calculated one from the Alexandria database"}, "values": {"unscreened_plasma_energy_of_free_electrons_eV": 8.34, "least_unscreened_plasma_energy_over_polarisations_eV": 8.21, "polarisation_of_plasmon_and_onset": "none, as they are those of the mean ε", "lowest_plasmon_eV": 5.14, "interband_onset_eV": null, "reflectance_percent": {"450 nm": 92, "550 nm": 92, "633 nm": 91, "650 nm": 91}, "permittivity_at_633_nm": {"ε1": -41, "ε2": 13}, "interband_ε2": {"0.5 eV": 190, "0.75 eV": 127, "1 eV": 76, "1.25 eV": 55, "1.5 eV": 35, "2 eV": 12, "3 eV": 2.4, "5 eV": 0.81}, "plasmonic_quality_−ε1/ε2_at_633_nm": 3.0, "colour_CIELAB": {"L*": 97, "a*": 0, "b*": 0, "C*": 0}, "sunlight_absorbed_by_an_opaque_piece_percent": 10, "daylight_through_a_10_nm_film_percent": 17, "width_of_hyperbolic_range_eV": 0.0, "absorption_of_a_small_sphere_in_water_um2_per_um3": {"400 to 700 nm": 3.3, "700 to 1350 nm": 0.99}, "mean_interband_ε2_from_800_to_2500_nm": 95}, "ground_state": {"method": "r²SCAN+rVV10", "program": "dft", "energy_above_hull_meV_per_atom": 33, "magnetic_order": "none"}, "notes_on_the_results": {"notes": ["The free electrons' plasma energy is 8.34 eV (8.2 across c and 8.6 along c). With the transitions between bands, the lowest plasmon lies at 5.14 eV, where the mean ε₁ rises through zero and ε₂, with the free electrons' part, is 1.1. By axis, the lowest plasmons are: 5.13 eV across c and 5.16 eV along c.", "Up to 8 eV, the mean ε₂ of the transitions between bands has local peaks of 212 at 0.6 eV and 8.6 at 6.2 eV. It is already over 1 at 0.3 eV, the lowest energy that is looked at, so no onset is given. But it falls under 1 higher up. Counting only energies below 5 eV, it stays there longest from 3.91 eV, and that stretch ends at 5.12 eV. A clear window, in which it stays under 1 just above the plasmon, is looked for only where the plasmon lies under 5 eV.", "Between 0.5 and 5 eV, a small sphere of it in water absorbs with its most prominent peak at 4.55 eV, where its cross-section for each volume is 614 μm² per μm³ and ε is −3.6 + 0.75i. The sphere's plasmon needs ε₁ near −3.5 and a small ε₂."]}, "run_times": {"this_property": ["r²SCAN+rVV10 single point with independent-particle optics (4 atoms, 500 k-points, 63 bands, k·p interpolation between the k-points): 51 s on 4 vCPUs (Intel Xeon)."]}}